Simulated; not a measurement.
{"formula": "K3ScSb2", "space_group": "Ibam", "property": "refractive index and optical absorption", "method": {"name": "r²SCAN+rVV10 by independent particles, moved to HSE06's gap, without excitons, local fields, phonons or spin–orbit coupling", "program": "dft", "known_error": "In our tests on 54 crystals with direct gaps over 1.2 eV, it missed the refractive index measured below the gap by 3% on average, while Abbe numbers were about a quarter too high, and absorption near the edge was often only half the measured."}, "notes": ["If p, d or f levels of Sb form a band edge, spin–orbit coupling mixes them, which can brighten a weak or forbidden transition, though not one that parity forbids, and can shrink the spread between polarisations.", "The onsets share the error of HSE06's gap. In our tests on 150 semiconductors to which it gave 1 to 4 eV, HSE06 missed the measured gap by 0.3 eV on average, and was up to about 1 eV too narrow in ionic ones.", "Coordinates of k are in the reciprocal axes of the conventional cell.", "The remaining notes are on the crystal's structure and ground state.", "The gap in r²SCAN+rVV10 is typically 20 to 30% too narrow, by our tests."], "caution": "Some of these results are doubtful; see the notes after them.", "values": {"refractive_index_at_long_wavelengths": 2.45, "electronic_permittivity": 6.02, "refractive_index_at_589_nm": 3.27, "refractive_index_at_589_nm_by_polarisation": {"along a": 2.9, "along b": 3.02, "along c": 3.89}, "birefringence_at_long_wavelengths": 0.182, "birefringence_at_589_nm": 0.991, "abbe_number": null, "onset_of_direct_absorption_at_1_per_μm_eV": 2.02, "onset_above_band_gap_eV": 0.34, "onset_of_direct_absorption_at_10_per_μm_eV": 2.25, "direct_absorption_at_589_nm_per_μm": 6.4, "efficiency_of_an_ideal_solar_cell_0.5_μm_thick_by_direct_absorption_percent": 19.9}, "structure": {"cell": {"a": 8.259, "b": 15.762, "c": 7.222}, "sites": [["K", "4a", 0, 0, 0.25], ["K", "8j", 0.2102, 0.3168, 0], ["Sc", "4b", 0.5, 0, 0.25], ["Sb", "8j", 0.1934, 0.5998, 0]], "relaxed_in": "r²SCAN+rVV10", "starting_structure": "a calculated one from the Alexandria database"}, "ground_state": {"method": "r²SCAN+rVV10", "program": "dft", "energy_above_hull_meV_per_atom": 0, "magnetic_order": "none"}, "notes_on_the_results": {"notes": ["Every transition is moved up by 0.35 eV, which makes the least direct gap 1.68 eV, as in HSE06. That is also its band gap.", "The transition across r²SCAN+rVV10's least direct gap, at the zone-boundary point k = (0, 1, 0), is forbidden or nearly so: its Kane energy 2|p|²/m is under 0.01 eV. The first transition at that point whose mean Kane energy is 1 eV or more lies 0.42 eV higher.", "Direct absorption that is under 1 per μm, but can still matter in a thick piece, begins at the least direct gap of 1.68 eV.", "Some polarisation reaches 1 per μm at 2.00 eV, and at 2.30 eV all of them do, a spread of 0.30 eV. By axis, it is first reached at 2.30 eV along a, 2.18 eV along b and 2.00 eV along c.", "Up to 9 eV, the mean ε₂, smoothed by 0.1 eV, has peaks of 8.4 at 3.5 eV, 8.3 at 4.0 eV and 4.0 at 6.2 eV.", "Light of 589 nm lies above the direct gap, so the index there is the real part of a complex one, which we haven't tested and which can change fast with the wavelength. The mean index rises by 0.0681 from 656 to 486 nm, for an Abbe number of 33.2, which doesn't count, since the crystal absorbs at or near those wavelengths.", "The mean indices, the absorption, its onsets and the efficiency are from n and k averaged over the three principal polarisations, whose permittivities are the eigenvalues of the complex tensor. The electronic permittivity is the mean of those eigenvalues in the static limit, and so needn't be the mean index squared. At 589 nm the three polarisations have indices of 2.90, 3.02 and 3.89, and coefficients 4πk/λ of 0.42, 0.44 and 18 per μm. Where the polarisations differ much, a real film or powder can be far from their mean, depending on its grains' size and orientation.", "Sunlight (AM1.5G) offers 23.2 mA/cm² above the band gap of 1.68 eV, of which a film 500 nm thick on a mirror, with no reflection at its front, absorbs 15.8. With only the radiative loss of a perfect absorber with that gap, a film's efficiency would be 19.9%."]}, "run_times": {"this_property": ["HSE06 single point with band energies (12 atoms, 32 k-points, bands at 4 k-points): 30 s on 16 vCPUs (Intel Xeon 6975P-C).", "r²SCAN+rVV10 single point with independent-particle optics (12 atoms, 32 k-points, 157 bands, k·p interpolation between the k-points): 1.8 min on 4 vCPUs (Intel Xeon).", "r²SCAN+rVV10 single point with independent-particle optics (12 atoms, 32 k-points, 1 k-point for the optics, 32 empty bands): 56 s on 4 vCPUs (Intel Xeon).", "Together these used 19 vCPU-minutes."]}}